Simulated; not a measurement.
{"formula": "BeO", "space_group": "F-43m", "property": "Raman spectrum", "method": {"name": "harmonic modes at Γ, from force constants, Born charges and Raman tensors by perturbation theory in r²SCAN, with Placzek's formula for a powder's areas at 532 nm and 300 K, off resonance", "program": "The DFT code, with our own scripts for the modes, their symmetries and their areas", "known_error": "In our tests on 40 insulators, half of 110 measured Raman lines were met within 1.4%, and nine in ten within 7%; the line of largest area was the one that is measured strongest in 8 of 10 crystals (whose spectra we took from memory), and no efficiency was set against a measured one."}, "notes": ["Stability away from Γ wasn't calculated.", "The remaining notes are on the crystal's structure and ground state.", "The gap in r²SCAN is typically 20 to 30% too narrow, by our tests."], "caution": "The crystal's structure or ground state is in some doubt; see the notes after the results.", "structure": {"cell": {"a": 3.796}, "sites": [["Be", "4a", 0, 0, 0], ["O", "4c", 0.25, 0.25, 0.25]], "relaxed_in": "r²SCAN", "starting_structure": "a calculated one from the Alexandria database"}, "values": {"lines_allowed_by_symmetry": 1, "strongest_line_cm-1": 727, "strongest_line_percent_of_area": 100, "strongest_line_efficiency_1e-9_per_cm_per_sr": 8.9, "total_efficiency_1e-9_per_cm_per_sr": 8.9, "lines": [{"frequency_cm-1": 727, "symmetry": "T2", "area_percent_of_strongest": 100, "kinetic_energy_and_motion": "Be 64%, O 36%"}], "optical_modes_by_where_symmetry_allows_them": {"Raman and infrared": "T2"}, "mean_electronic_permittivity": 2.96}, "measured": ["Measured on BeO (P63mc): electronic permittivity 3 (optical dielectric constant).", "Measured on BeO (P63mc): electronic permittivity 2.9 (from n squared).", "Measured on BeO (P63mc): electronic permittivity 2.93 (infrared Lorentz oscillator parameter)."], "ground_state": {"method": "r²SCAN", "program": "dft", "energy_above_hull_meV_per_atom": 7, "magnetic_order": "none"}, "notes_on_the_results": {"notes": ["Polar modes are given at their transverse frequencies, with only the Raman area that is scattered within about 15 cm⁻¹ of those. Their longitudinal and oblique waves scatter at other frequencies, up to 1107 cm⁻¹, and are left out of the lines, the total and the shares.", "The remaining notes are on the crystal's structure and ground state.", "The crystal lies 7 meV per atom above another structure of this formula, a measured one (COD 9008861) in space group P6_3mc."]}, "run_times": {"this_property": ["r²SCAN DFPT Γ-point phonons, permittivity and Born charges with their ground state (2 atoms, 9×9×9 k-mesh, further k-points of its own for the field's response): 6 s on 4 vCPUs (AMD EPYC).", "r²SCAN DFPT Raman tensors and χ⁽²⁾ with their ground state (2 atoms, 6×6×6 k-mesh, 8×8×8 k-mesh for the density and further k-points of its own for the field's response): 8 s on 16 vCPUs (AMD EPYC).", "Together these used 2.5 vCPU-minutes."]}}